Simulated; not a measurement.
{"formula": "Nb3I7Br", "space_group": "Cm", "property": "altermagnetism and spin splitting", "method": {"name": "r²SCAN+rVV10", "program": "dft", "known_error": "Its classing of a given order agreed with a second analysis for all 137 antiferromagnets in our tests, so it is as sure as the calculated order and structure."}, "notes": ["The values leave out spin–orbit coupling.", "The remaining notes are on the crystal's structure and ground state.", "r²SCAN+rVV10 can choose the wrong magnetic order, or give one to a crystal that really has none."], "caution": "The crystal's structure or ground state is in some doubt; see the notes after the results.", "structure": {"cell": {"a": 13.133, "b": 7.582, "c": 9.521, "beta": 132.93}, "sites": [["Nb", "2a", 0, 0, 0], ["Nb", "4b", 0.1951, 0.1947, 0.0014], ["I", "2a", 0.4313, 0, 0.275], ["I", "2a", 0.5173, 0, 0.781], ["I", "2a", 0.9, 0, 0.21], ["I", "4b", 0.1807, 0.2499, 0.2735], ["I", "4b", 0.2698, 0.2455, 0.7761], ["Br", "2a", -0.0072, 0, 0.7212]], "relaxed_in": "r²SCAN+rVV10", "starting_structure": "a calculated one from the Alexandria database"}, "values": {"is_altermagnet": false, "largest_spin_moment_within_a_sphere_μB": 0.22}, "ground_state": {"method": "r²SCAN+rVV10", "program": "dft", "energy_above_hull_meV_per_atom": 17, "magnetic_order": "antiferromagnetic"}, "notes_on_the_results": {"notes": ["In the calculated order, spins are parallel out to 6.62 Å, and opposed in all of the Nb2–Nb2 pairs at 7.02 Å and in none of the Nb1–Nb1 pairs at 7.58 Å. An element's sites are numbered as they come in the structure. The real crystal's pattern can be another.", "It isn't an altermagnet, since a translation takes one spin's atoms to the other's, which makes the two spins' bands the same at every k-point. None of the orders that were searched is one.", "The remaining notes are on the crystal's structure and ground state.", "In r²SCAN+rVV10, a gap as narrow as this crystal's is often half the real one, or less."]}}